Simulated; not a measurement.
{"formula": "CoTiO3", "space_group": "R-3", "property": "the electronic and static permittivities, Born charges and optical vibrations at Γ", "method": {"name": "the dielectric response, starting from the crystal as relaxed in revPBE+D3", "program": "our DFT code", "run_in": "revPBE+D3", "as_run": ["Our DFT code calculated the response to a field and the vibrations at Γ by perturbation theory in revPBE+D3, for the relaxed crystal, in its magnetic order."], "by_quantity": ["birefringence: revPBE+D3, of the electrons alone, at long wavelengths; in size", "refractive index: revPBE+D3, of the electrons alone, at long wavelengths"], "in_general": "Perturbation theory gives the electronic permittivity and, except in most magnets, the Born charges. Where it can't take the ground state's functional, another stands in. Harmonic vibrations give the ions' part. Against measurements, r²SCAN's electronic permittivity was typically 5% off (HSE06's 2%), at worst 31% high or 66% low, and the top frequency 3%. Across 120 crystals, r²SCAN's static permittivity was typically 4% off below 20, and 21% above. Our DFT code gives the electrons' response and force constants. A repeat uses VASP. Our own scripts take slopes where runs give only forces or Berry phases, impose symmetry and sum rules, find the modes, and apply Gonze and Lee's formulas.", "caveats": ["In our tests r²SCAN's ε∞ was 7% above measurement in GaAs, but 29% in Cu₂O, whose band edge has d states."]}, "notes": ["Our DFT code calculated the response to a field and the vibrations at Γ by perturbation theory in revPBE+D3, for the relaxed crystal, in its magnetic order."], "caution": "Some of these results are doubtful; see the notes after them.", "values": {"electronic_permittivity": 12.06, "static_permittivity": 30.0, "refractive_index": 3.473, "birefringence": 0.843, "lowest_optical_vibration_at_Γ_in_cm⁻¹": 145, "highest_vibration_at_Γ_without_the_longitudinal_shift_in_cm⁻¹": 648, "highest_vibration_at_Γ_with_the_longitudinal_shift_in_cm⁻¹": 678}, "structure": {"cell": {"a": 5.071, "c": 13.928}, "sites": [["Co", "6c", 0, 0, 0.1432], ["Ti", "6c", 0, 0, 0.355], ["O", "18f", 0.0173, 0.3669, 0.9206]], "relaxed_in": "revPBE+D3", "starting_structure": "a measured one from the Crystallography Open Database"}, "notes_on_the_results": {"notes": ["Electronic permittivity ε∞, with the ions held: 13.92 in the plane of a and b and 8.34 along c, with a mean of 12.06. Well below the gap and above the vibrations, the mean gives a refractive index of 3.473, and the birefringence is 0.843, with the lower index for a field along c. In revPBE+D3, whose gaps are usually too narrow, the least direct gap is only 0.42 eV, so the index and the figures that follow from it may be too large. In our tests r²SCAN's ε∞ was 7% above measurement in GaAs, but 29% in Cu₂O, whose band edge has d states.", "Born charges in e, as means over directions: Co +2.30 (principal values +2.11, +2.11 and +2.68), Ti +5.33 (principal values +4.08, +5.96 and +5.96), O −2.54 (principal values −3.54, −2.65 and −1.45).", "Static permittivity, with the ions free and the cell held: 33.2 in the plane of a and b and 23.4 along c, with a mean of 30.0. Of the 17.9 that the ions add to the mean, 6.30 comes from the vibration at 284 cm⁻¹ (kinetic energy 70% O, 19% Co and 11% Ti), 3.54 from that at 211 cm⁻¹ (49% Co and 49% O) and 2.44 from that at 391 cm⁻¹ (93% O). The polar vibrations' mean frequency, weighted by what each adds and taken over inverse squares, is 276 cm⁻¹.", "Optical vibrations at Γ, without the longitudinal shift, run from 145 to 648 cm⁻¹, and number 27. The lowest one's kinetic energy is 92% Co, and the highest one's 99% O. With the field that a long polar wave brings, the highest frequency in any direction is 678 cm⁻¹, and that vibration's kinetic energy is 84% O and 16% Ti."], "on_the_method": {"caveats": ["In revPBE+D3, whose gaps are usually too narrow, the least direct gap is only 0.42 eV, so the index and the figures that follow from it may be too large.", "D3's coefficients change steeply with this crystal's size, which may have given it a false cell, energy, modulus or magnetic order."]}}, "run_times": {"this_calculation": ["Our DFT code, revPBE+D3 DFPT Γ-point phonons, permittivity and Born charges with their ground state (20 atoms, 242 k-points, 968-point k-mesh for the field's response in a reduced basis, spin-polarised): 25 min on 32 vCPUs (AMD EPYC)."]}}